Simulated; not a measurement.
{"formula": "Cs3PdH5", "space_group": "P4/mbm", "property": "Bader charges", "method": {"name": "r²SCAN, with Bader's analysis of the density", "program": "our DFT code", "known_error": "In our tests on over 100 crystals, our DFT code's and VASP's mean charges of an element differed by 0.01 e in the median, and by about 0.3 e at most, in perchlorates, where our DFT code's match a calculation with all the electrons."}, "notes": ["Sites are numbered by element in the order of the structure's list, and are given only where an element's atoms differ by 0.05 e or more.", "A Bader charge is not an oxidation state: in a salt it's usually smaller, and in an alloy it also counts how the atoms share the space.", "Our own script averages the atoms' charges, and gives any maximum of the density on a bond between two like atoms of a non-metal or metalloid to those atoms.", "The remaining notes are on the crystal's structure and ground state.", "The gap in r²SCAN is typically 20 to 30% too narrow, by our tests."], "values": {"mean_charges_e": {"Cs": 0.79, "Pd": -0.07, "H": -0.46}, "charges_of_unlike_sites_e": {"H1": -0.75, "H2": -0.39}, "mean_basin_volumes_Å3": {"Cs": 39.2, "Pd": 28.4, "H": 12.6}}, "structure": {"cell": {"a": 8.14, "c": 6.316}, "sites": [["Cs", "2a", 0, 0, 0], ["Cs", "4h", 0.1838, 0.6838, 0.5], ["Pd", "2d", 0, 0.5, 0], ["H", "2b", 0, 0, 0.5], ["H", "8k", 0.3974, 0.8974, 0.1823]], "relaxed_in": "r²SCAN", "starting_structure": "a calculated one from the Materials Project"}, "ground_state": {"method": "r²SCAN", "program": "our DFT code", "energy_above_hull_meV_per_atom": 0, "magnetic_order": "none"}, "run_times": {"this_property": ["Our DFT code, r²SCAN single point with Bader charges (18 atoms, 96 k-points): 18 s on 4 vCPUs (AMD EPYC)."]}}